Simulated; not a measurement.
{"formula": "VNi2Pd6", "space_group": "C2/m", "property": "magnetic ground state among collinear orders", "method": {"name": "r²SCAN", "program": "dft", "known_error": "On metals of V to Ni other than oxides and halides in our tests, it told rightly whether a magnet has a net moment or is an antiferromagnet in 82 of 96, made strong magnets' net moments 14% too large on average, and gave moments to 13 of 22 that have no magnetic order. Its competing phases and elements may have used any of our builds. Put on one zero, their energies agreed within 0.13 meV per atom in nine of ten, but about one magnetic run in fifty ended in another state."}, "notes": ["The moments are spins alone, and a site's is that within a sphere whose radius is about 0.4 of its atom's shortest bond.", "A label such as Pd1 counts that element's sites, in the structure's order.", "Moments that are too large can reverse the polarisation's sign, as they do in iron.", "In our tests r²SCAN made most magnetic metals' net moments too large, a few by over half. A weak moment can be several times too large, and even a large one may not be real."], "caution": "Some of these results are doubtful; see the notes after them.", "structure": {"cell": {"a": 8.427, "b": 3.872, "c": 7.988, "beta": 107.15}, "sites": [["V", "2a", 0, 0, 0], ["Ni", "4i", 0.3364, 0, 0.7805], ["Pd", "4i", 0.0013, 0, 0.6795], ["Pd", "4i", 0.3318, 0, 0.4439], ["Pd", "4i", 0.3356, 0, 0.1041]], "relaxed_in": "r²SCAN", "starting_structure": "a calculated one from the Alexandria database"}, "values": {"magnetic_order": "ferrimagnetic", "kind_of_order_is_decided_in_this_method": true, "net_moment_μB_per_formula_unit": 0.68, "magnetisation_T": 0.064, "site_moments_μB": {"V": -1.35, "Ni": 0.84, "Pd1": 0.1, "Pd2": 0.17, "Pd3": 0.1}, "spin_polarisation_at_fermi_level_percent": -66, "list_of_orders": [{"order": "the ground state's order (spins opposed in all of the Ni–V pairs at 2.70 Å, all at 3.75 Å, none of the Ni–Ni pairs at 4.70 Å and none at 5.91 Å)", "energy_meV_per_magnetic_atom": 0}, {"order": "spins opposed in all of the Ni–V pairs at 2.70 Å, all at 3.75 Å, all of the Ni–Ni pairs at 4.70 Å and all at 5.91 Å", "energy_meV_per_magnetic_atom": 16.7}, {"order": "spins opposed in all of the Ni–V pairs at 2.70 Å, none at 3.75 Å, none of the Ni–Ni pairs at 4.70 Å and all at 5.91 Å", "energy_meV_per_magnetic_atom": 24}]}, "ground_state": {"method": "r²SCAN", "program": "dft", "energy_above_hull_meV_per_atom": 55}, "notes_on_the_results": {"notes": ["By their coarse meshes of k-points, the list's energies can be several meV off.", "The polarisation is averaged over about 0.1 eV, and is negative since it favours the minority spin.", "Spins are opposed in all of the Ni–V pairs at 2.70 Å and in all at 3.75 Å.", "This is the lowest state found from 13 collinear starts. The list's distances and energies, per V or Ni atom, are from rougher runs with fewer k-points, on the structure relaxed from parallel spins. Some spins of a parallel start turned over by themselves, so there is no relaxed parallel state to compare with. The list leaves out further states, from +31 up."]}}